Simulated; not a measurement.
{"material": "amorphous N₃₈H₃₀B₁₇Si₁₅ at 1.950 g/cm³", "nominal_atomic_percent": {"B": 17.0, "H": 30.0, "N": 38.0, "Si": 15.0}, "how_its_cells_were_made": "Learned potentials (NEPs) cooled 6 melts of about 127 atoms (starting temperature 3800 to 4000 K) at 8.2 to 35 K/ps, at the stated density. Of several coolings of each, the amorphous one of lowest energy was annealed by the learned potential PET-MAD. The amorphous ones were 6 from the NEP fitted to PBEsol. VASP, in r²SCAN+rVV10 without spin, then relaxed each glass's atoms at 0 K. Springs hindered gas molecules from forming while it was hot. The density is an input. So fast a quench leaves far more dangling bonds than a real film has, and the composition may really crystallise or unmix.", "cell": "Number 5 of 6. One cell's values scatter about the glass's.", "atoms_in_the_cell": {"B": 22, "H": 38, "N": 48, "Si": 19}, "structure": {"method": "A learned potential's quench, last relaxed in r²SCAN+rVV10 by our DFT code.", "cubic_cell_side_angstrom": 10.807, "positions_angstrom": {"B": [[0.06, 9.78, 1.55], [8.57, 2.67, 7.46], [4.66, 1.17, 0.05], [6.46, 3.84, 8.08], [1.51, 5.07, 0.25], [6.06, 10.75, 9.1], [5.81, 2.98, 1.24], [10.32, 6.72, 7.19], [8.78, 7.2, 9.21], [2.25, 1.84, 3.9], [7.15, 4.7, 2.57], [10.17, 8.95, 8.17], [0.85, 2.73, 10.67], [6.32, 9.25, 7.93], [0.95, 1.22, 1.78], [8.26, 2.71, 1.68], [7.25, 1.22, 0.01], [9.9, 0.97, 0.13], [0.95, 8.26, 3.26], [0.74, 7.45, 0.98], [2.52, 4.03, 4.3], [8.54, 5.12, 7.91]], "H": [[2.5, 7.84, 10.16], [0.03, 6.29, 10.24], [4.5, 6.71, 1.59], [5.17, 1.21, 4.02], [7.53, 2.31, 4.83], [5.02, 7.02, 5.05], [5.67, 7.77, 10.73], [0.92, 3.37, 6.8], [6.37, 6.49, 3.29], [6.77, 1.76, 7.91], [4.71, 2.79, 8.06], [8.98, 7.73, 2.3], [8.48, 0.72, 6.79], [2.51, 3.68, 5.44], [7.86, 7.32, 0.29], [9.21, 2.01, 1.68], [10.58, 8.79, 10.51], [4.24, 10.35, 5.52], [5.12, 4.77, 2.19], [0.11, 3.68, 2.4], [1.47, 6.27, 9.04], [3.68, 4.96, 9.89], [9.86, 2.59, 9.62], [2.47, 1.56, 5.04], [3.42, 8.57, 5.9], [0.96, 1.55, 7.44], [8.17, 9.5, 2.68], [7.62, 5.81, 10.37], [0.48, 4.3, 9.41], [9.12, 8.22, 5.35], [2.73, 0.3, 0.09], [5.61, 1.29, 6.36], [6.23, 5.9, 5.89], [3.15, 8.75, 3.82], [7.04, 0.81, 2.89], [5.32, 8.86, 1.19], [2.8, 3.95, 7.73], [1.59, 5.8, 7.45]], "N": [[8.31, 7.83, 4.87], [0.11, 8.68, 0.65], [2.1, 6.15, 8.26], [10.02, 5.83, 3.66], [5.32, 8.68, 0.17], [6.63, 8.1, 7.14], [10.74, 0.36, 1.15], [1.63, 2.2, 0.96], [0.81, 6.33, 0.08], [2.93, 8.4, 9.43], [7.25, 10.35, 8.33], [4.5, 2.42, 0.87], [8.0, 6.73, 10.29], [1.12, 4.02, 10.15], [7.12, 5.14, 8.04], [1.25, 1.09, 3.2], [2.71, 8.47, 6.63], [3.69, 0.15, 10.63], [0.89, 7.84, 4.64], [9.17, 1.48, 6.68], [0.53, 10.39, 5.69], [1.39, 7.33, 2.25], [7.28, 2.63, 7.94], [4.12, 6.77, 2.53], [5.39, 7.89, 4.68], [10.19, 10.39, 8.25], [10.47, 2.06, 10.23], [9.31, 6.32, 8.15], [7.11, 2.33, 0.93], [0.31, 9.48, 2.93], [7.24, 5.99, 3.14], [9.99, 3.35, 4.83], [6.87, 10.19, 5.01], [10.8, 8.09, 7.22], [2.89, 3.02, 3.31], [2.02, 5.35, 4.01], [9.34, 0.61, 4.04], [5.08, 3.72, 8.17], [0.07, 5.75, 6.23], [5.1, 9.81, 8.54], [9.22, 8.55, 9.17], [8.53, 0.51, 10.52], [8.34, 3.87, 2.5], [2.49, 4.82, 1.28], [4.5, 6.4, 7.83], [5.98, 0.84, 10.21], [9.27, 3.91, 7.49], [5.93, 4.18, 2.02]], "Si": [[6.11, 6.42, 7.27], [4.18, 9.43, 9.95], [7.83, 10.6, 3.6], [8.69, 10.22, 9.2], [9.85, 4.19, 3.28], [10.78, 0.56, 7.02], [4.53, 8.44, 3.21], [0.17, 10.79, 4.01], [5.42, 0.37, 5.21], [6.8, 8.49, 5.41], [3.74, 4.87, 8.42], [10.54, 4.07, 6.33], [8.66, 6.89, 3.47], [3.15, 7.5, 7.98], [1.11, 8.75, 6.05], [8.97, 1.99, 4.94], [2.97, 3.14, 1.56], [2.57, 6.08, 2.51], [0.62, 6.18, 4.63]]}}, "density": {"method": "It's an input.", "g_per_cm3": 1.95}, "pressure": {"method": "The static pressure at that density, in r²SCAN+rVV10 by our DFT code.", "known_error": "It was within 1.5 GPa of VASP's in 19 films. It depends on the quench, and isn't a prediction of a deposited film's stress.", "gpa": 0.8}, "thermal_conductivity": {"method": "Calculated by the harmonic theory of Allen and Feldman, in r²SCAN+rVV10 without spin, by our plane-wave PAW DFT code. That relaxed the cell's atoms again at its volume, to 0.003 eV/Å, and found its force constants by perturbation theory, at 500 eV and the k-point (¼, ¼, ¼). They were interpolated to 4×4×4 wavevectors, with the long-ranged forces of the Born charges. A mode's diffusivity sums its couplings to the others by the heat flux, and we gave that sum's delta function a Gaussian's standard deviation of 1.9 meV, which is four spacings of the lower half of the modes. The modes have Bose–Einstein statistics, and the structure is frozen at every temperature. Anharmonicity, the long free paths of sound waves, any electrons' heat and a film's interfaces are left out.", "known_error": "It failed its check, and can read far too low. For 17 films of silicon nitride, silicon and carbon at room temperature, it gave a median 0.7 of the measured value, and 0.4 to 1.0 for eight in ten. It told them apart no better than one constant does. Hydrogenated silicon came out at a third of the measured value, and a bulk diamond-like carbon at under a tenth. Three carbon films read 0.8 to 1.5 at room temperature, and 0.4 to 0.9 at 100 K.", "at_300_k_w_per_m_k": 0.75, "along_x_y_and_z_at_300_k_w_per_m_k": [0.625, 1.05, 0.573], "by_temperature_w_per_m_k": {"100 K": 0.316, "150 K": 0.464, "200 K": 0.582, "250 K": 0.675, "300 K": 0.75, "400 K": 0.859, "500 K": 0.932, "600 K": 0.982}}, "dielectric_response": {"method": "Perturbation theory in r²SCAN+rVV10 by our DFT code, on a shifted 2×2×2 mesh, with the ions' part from the harmonic modes at Γ. One soft mode can dominate that part in a cell.", "known_error": "These weren't checked against measurements, and defect levels in a quenched cell's gap can inflate them. In 16 cells the electronic constant was a median 7% above that of a method in VASP, and the static one 11%.", "electronic_dielectric_constant": 3.28, "static_dielectric_constant": 5.2, "mean_born_charges_e": {"B": 1.86, "H": 0.02, "N": -1.97, "Si": 2.78}}, "run_times": ["r²SCAN+rVV10 relaxation, perturbation theory with a field and Allen–Feldman sums in our DFT code (127 atoms): 708 s on 16 vCPUs (AMD EPYC)."]}